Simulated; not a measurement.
{"formula": "Cd3ZnS4", "space_group": "P-43m", "property": "point defect", "of": {"defect": "N on S's site"}, "method": {"name": "r²SCAN supercell at one k-point, searched from several starting structures in PBEsol, corrected for its size, and set against HSE06's band edges", "program": "VASP 6.6.1, with our DFT code for the band edges and the permittivity, and pydefect 0.10.1 for the correction", "known_error": "Twenty-four acceptors' levels were 0.26 eV from measured ones on average, and mostly too deep; formation energies were 0.5 eV off for Schottky and Frenkel pairs, nearly all in halides, and a like calculation of neutral oxygen vacancies was 0.8 eV off."}, "notes": ["N₂ is taken as no richer than at 1000 K and 1 bar, and all else is at 0 K.", "The remaining notes are on the crystal's structure and ground state.", "The gap in r²SCAN is typically 20 to 30% too narrow, by our tests."], "caution": "Some of these results are doubtful; see the notes after them.", "values": {"host_band_gap_eV": 2.33, "stable_charges": null, "transition_levels": [{"charges": "+3/+2", "above_valence_band_eV": 0.18, "below_conduction_band_eV": 2.15}, {"charges": "+2/+1", "above_valence_band_eV": null, "below_conduction_band_eV": null}, {"charges": "+1/0", "above_valence_band_eV": null, "below_conduction_band_eV": null}, {"charges": "0/-1", "above_valence_band_eV": 0.67, "below_conduction_band_eV": 1.66}], "formation_energy_with_fermi_level_at_valence_band_top_eV": {"+3": 2.5, "+2": 2.69, "+1": null, "0": 3.37, "-1": 4.04}, "formation_energy_with_fermi_level_in_mid_gap_eV": 2.88, "growth_for_these_energies": {"favours_the_defect": "most", "chemical_potentials_from_elements_at_0_K_eV": {"N": -1.03, "S": -1.62}, "in_equilibrium_with": ["the phases into which the crystal would decompose, in its place", "elemental Cd", "N₂ gas at 1000 K and 1 bar", "solid CdS from the Materials Project"]}, "unpaired_electrons": {"+3": 2, "+2": 1, "+1": 0, "0": 1, "-1": 0}, "capture_of_a_carrier": {"charge_before": 0, "captures": "electron", "zero_phonon_line_eV": 1.66, "relaxation_energy_eV": 0.34, "mean_phonon_energy_meV": 30, "huang_rhys_factor": 11.2, "classical_barrier_to_nonradiative_capture_eV": 1.3, "emission_peak_if_radiative_eV": 1.32, "emission_width_at_300_K_eV": 0.33}}, "structure": {"cell": {"a": 5.753}, "sites": [["Cd", "3c", 0, 0.5, 0.5], ["Zn", "1a", 0, 0, 0], ["S", "4e", 0.2365, 0.2365, 0.2365]], "relaxed_in": "r²SCAN", "starting_structure": "a calculated one from the Materials Project"}, "ground_state": {"method": "r²SCAN", "program": "our DFT code", "energy_above_hull_meV_per_atom": 13, "magnetic_order": "none"}, "notes_on_the_results": {"notes": ["Charges from +3 to −1 were calculated, in a supercell of 48 atoms whose images lie 10.0 Å apart. There, at one mean-value k-point, away from Γ, VASP relaxed 20 defect structures with PBEsol, and then, with r²SCAN, the best at each charge that the defect held. A relaxation stops, often at its first step in the second functional, once it is predicted to gain under 4 meV more in the first or 8 meV in the second, and that gain is counted. One that runs out of steps may have up to 50 meV left. The size correction (after Kumagai and Oba) uses a static permittivity of 9.1.", "Aligned by the mean electrostatic potential, HSE06's valence-band top lies 0.40 eV below r²SCAN's, and its conduction-band bottom 0.19 eV above r²SCAN's, whose gap is 1.74 eV with the supercell's settings. Unless it is said below, a deep level stays put while those edges move, so its depth changes by that edge's shift.", "At a charge of −1, it has 1 Zn at 1.94 Å and 3 Cd at 2.18 Å, where S had 1 Zn at 2.36 Å and 3 Cd at 2.54 Å. At a charge of 0, with one unpaired electron and 63% of the atoms' spin on one N, it has 1 Zn at 1.97 Å and 3 Cd at 2.23 to 2.29 Å, where S had 1 Zn at 2.36 Å and 3 Cd at 2.54 Å. At a charge of +2, with one unpaired electron and 70% of the atoms' spin on one N, it has 1 S at 1.66 Å, 1 Zn at 1.95 Å and 1 Cd at 2.33 Å, where S had 1 Zn at 2.36 Å and 3 Cd at 2.54 Å (of which 2 Cd are now 3.80 to 4.62 Å away), and lies 1.7 Å off the site, and one S atom has moved 0.7 Å towards the defect's site. At a charge of +3, with two unpaired electrons and 83% of the atoms' spin on one N and one S, it has 1 S at 1.58 Å, 1 Zn at 2.02 Å and 1 Cd at 2.69 Å, where S had 1 Zn at 2.36 Å and 3 Cd at 2.54 Å (of which 2 Cd are now 3.82 to 4.67 Å away), and lies 1.7 Å off the site, and one S atom has moved 0.8 Å towards the defect's site.", "At a charge of +1 it or the atoms near it can rearrange, but the best such structure that was found misses being stable by 0.18 eV where it comes nearest: it has 1 S at 1.80 Å, 1 Zn at 2.00 Å and 2 Cd at 2.28 Å, where S had 1 Zn at 2.36 Å and 3 Cd at 2.54 Å (of which 1 Cd is now 4.24 Å away), and lies 1.1 Å off the site, and one S atom has moved 1.0 Å towards the defect's site.", "These energies put the crystal 13 meV per atom above its competing phases of other formulas, which is within the functional's error, so it is taken as level with them, which narrows the chemical potentials' range or fixes them.", "At a charge of 0 the defect can capture an electron from the conduction-band bottom, which frees 1.66 eV. The atoms then move, by 2.8 amu^½ Å in mass-weighted distance, and give 0.34 eV to phonons, so the emission peaks at 1.32 eV. Of that relaxation, 0.13 eV is the correction for the cell's size, mostly for the ions' polarisation beyond it. The motion and its forces are only those within the cell. By the forces that set off that motion, the phonons' mean energy is 30 meV, and so the Huang–Rhys factor is 11. That makes the band 0.24 eV wide at half its height in the cold, and 0.33 eV at 300 K. The two states' parabolas cross 1.3 eV up, which is the classical barrier to capture without light. Any error in HSE06's gap passes into these energies. Stiff modes rule the phonons' mean energy, so the Huang–Rhys factor is a lower bound. In our tests in GaN, this method's emission peaks were 0.15 to 0.9 eV too low.", "That near the valence-band top, and at so high a charge, (+3/+2) may not lie in the gap at all, given the error of the correction for the cell's size.", "The closed shell at a charge of +1 came out unstable beside a stable open one, from whose structure it wasn't started. So a lower form or spin of it may have been missed, and its energy and levels aren't settled.", "These numbers aren't settled, and are only for information. The charges that came out stable are +3, +2, 0 and −1. With the Fermi level at the valence-band top, the formation energy came out at 3.21 eV at a charge of +1. Counted from the valence-band top, the runs put the level (+2/0) at 0.34 eV.", "The level (+3/+2) lies inside r²SCAN's own valence band, and would leave the gap if it moved with that edge to HSE06's. Each charge's spin was chosen at a k-point that splits degenerate levels, and in PBEsol unless another came close there, so a higher one may be the true one. Only the nearest neighbours are listed, so longer bonds may be left out."]}, "run_times": {"this_property": ["Our DFT code, r²SCAN single point (8 atoms, 54 k-points): 11 s on 4 vCPUs (Intel Xeon).", "Our DFT code, HSE06 single point (8 atoms, 54 k-points): 15 s on 16 vCPUs (AMD EPYC).", "Our DFT code, r²SCAN single point with band energies (8 atoms, 5×5×5 k-mesh, bands at 4 k-points): 6 s on 4 vCPUs (AMD EPYC).", "Our DFT code, r²SCAN DFPT Γ-point phonons, permittivity and Born charges with their ground state (8 atoms, 5×5×5 k-mesh, further k-points of its own for the field's response): 21 s on 16 vCPUs (AMD EPYC).", "pydefect, finite-size charge corrections, 30 runs: 2 to 3 s each on 4 vCPUs, summing to 61 s.", "Its runs, timed or not, include those on the perfect crystal, and any on an element, but not those behind its hull of competing phases."]}}